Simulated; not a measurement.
{"formula": "Cu2GeS3", "space_group": "Cc", "property": "point defect", "of": {"defect": "Ge on S's site", "site": ["S", "4a", 0.3796, 0.0824, 0.1328]}, "method": {"name": "HSE06 supercell at one k-point, with the atoms held where r²SCAN left them after a search in PBEsol, and corrected for its size", "program": "VASP 6.6.1, with our DFT code for the band gap and the permittivities, and pydefect 0.10.1 for the correction", "known_error": "This sort of defect wasn't checked systematically, but donors' levels deeper than 0.1 eV were 0.3 eV from measured ones on average, and anion vacancies' 0.5 eV."}, "notes": ["Only the nearest neighbours are listed, so longer bonds may be left out.", "The remaining notes are on the crystal's structure and ground state.", "r²SCAN puts Cu's and Ag's filled d levels too high, so such a compound's gap is typically 0.6 to 1.1 eV too narrow, and can close."], "caution": "Some of these results are doubtful; see the notes after them.", "structure": {"cell": {"a": 6.423, "b": 11.211, "c": 6.443, "beta": 109.05}, "sites": [["Cu", "4a", 0, 0.0848, 0], ["Cu", "4a", 0.0043, 0.2521, 0.4993], ["Ge", "4a", 0.02, 0.4126, 0.0186], ["S", "4a", 0.3796, 0.0824, 0.1328], ["S", "4a", 0.3807, 0.2471, 0.6259], ["S", "4a", 0.384, 0.4155, 0.1243]], "relaxed_in": "r²SCAN", "starting_structure": "a calculated one from the Materials Project"}, "values": {"host_band_gap_eV": 1.19, "stable_charges": [0, -1], "further_charges_may_be_stable": true, "transition_levels": [{"charges": "0/-1", "above_valence_band_eV": 0.49, "below_conduction_band_eV": 0.7}]}, "ground_state": {"method": "r²SCAN", "program": "our DFT code", "energy_above_hull_meV_per_atom": 9, "magnetic_order": "none"}, "notes_on_the_results": {"notes": ["Charges from 0 to −2 were calculated, in a supercell of 48 atoms whose images lie 9.8 Å apart. There, at one mean-value k-point, away from Γ, VASP relaxed eight defect structures with PBEsol, and then, with r²SCAN, the best at each charge that the defect held. A relaxation stops, often at its first step in the second functional, once it is predicted to gain under 4 meV more in the first or 8 meV in the second, and that gain is counted. One that runs out of steps may have up to 50 meV left. The size correction (after Kumagai and Oba) uses a static permittivity of 10.9 to 13.5 by axis, from our DFT code's perturbation theory with r²SCAN. That functional gives this crystal a direct gap of only 0.43 eV, so the permittivity is a rough one, from a coarse k-mesh that avoids the points of high symmetry. Of three sites it is on the one that is lowest at a charge of −2, by 0.71 and 0.91 eV in PBEsol. Its other charges were started only there, and on another site its levels may differ.", "VASP then ran HSE06 on three of the defect's structures and on the perfect cell, with the atoms held. Those are the states that were stable in r²SCAN or might become so, and the hybrid hasn't tested any other charge. The valence-band top is the perfect cell's highest level, moved by r²SCAN's step from its k-point to the true top, and the gap of 1.2 eV is HSE06's by our DFT code.", "As the Fermi level rises through the gap, the defect's charge goes from 0 to −1. (0/−1) lies 0.49 eV above the valence-band top and 0.70 eV below the conduction-band bottom. No positive state was found to be stable in the gap.", "Counting from the valence-band top, the study from r²SCAN's energies, in the same gap, has (0/−1) not settled.", "At a charge of −1, with one unpaired electron and 52% of the atoms' spin on one Ge and one Cu, it has 2 Cu at 2.36 Å and 2 Ge at 2.43 Å, where S had 2 Cu at 2.30 Å and 2 Ge at 2.33 to 2.35 Å, and lies 0.3 Å off the site. At a charge of 0, it has 2 Cu at 2.35 to 2.41 Å and 2 Ge at 2.44 Å, where S had 2 Cu at 2.30 Å and 2 Ge at 2.33 to 2.35 Å, and lies 0.3 Å off the site.", "At a charge of 0 a carrier has a wide orbital, which in so small a cell gains up to 0.15 eV too much by exchange with itself, so it may be bound that much less.", "No run was made at a positive charge, since the search stops where PBEsol shows no level of the defect's own for more holes, so such a state isn't ruled out."]}, "run_times": {"this_property": ["Our DFT code, r²SCAN single point (12 atoms, 36 k-points): 11 s on 4 vCPUs (AMD EPYC).", "Our DFT code, HSE06 single point with band energies (12 atoms, 80 k-points, bands at 3 k-points): 2.4 min on 16 vCPUs (AMD EPYC).", "Our DFT code, r²SCAN single point with band energies (12 atoms, 100 k-points, bands at 4 k-points): 19 s on 4 vCPUs (AMD EPYC).", "Our DFT code, r²SCAN DFPT permittivity and Born charges with their ground state (12 atoms, 36 k-points): 2.9 min on 16 vCPUs (AMD EPYC).", "Our DFT code, r²SCAN DFPT Γ-point phonons with their ground state (12 atoms, 36 k-points): 16 min on 16 vCPUs (AMD EPYC).", "pydefect, finite-size charge corrections, 9 runs: 2 to 3 s each on 4 vCPUs (AMD EPYC), summing to 24 s.", "Its runs, timed or not, include those on the perfect crystal, and the semilocal search for the defect's structures."]}}